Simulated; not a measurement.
{"formula": "Ca2CuZn3Ga4", "space_group": "P-4m2", "property": "plasma frequency and Fermi velocity", "method": {"name": "r²SCAN", "program": "The DFT code and BoltzTraP2 26.3.1", "known_error": "In our tests on 28 metals, its plasma frequencies missed the measured ones by 13% in the median and were mostly too high, most of all in the magnets Fe and FeSn, at 1.7 and 2.6 times the measured."}, "notes": ["BoltzTraP2 interpolated the bands from 276 irreducible k-points. The sums over the Fermi surface are at 300 K, without spin–orbit coupling. The plasma frequency is Drude's, unscreened. All electrons are taken to have one mean free path λ, which isn't calculated. Correlations that make electrons heavier are left out."], "values": {"plasma_frequency_eV": 6.26, "rms_fermi_velocity_1e5_m_per_s": 8.75, "resistivity_times_mean_free_path_1e-16_ohm_m2": 11.3, "lowest_plasma_frequency_eV": 5.65, "highest_plasma_frequency_eV": 6.54, "resistivity_times_mean_free_path_along_best_axis_1e-16_ohm_m2": 10.1, "resistivity_times_mean_free_path_along_worst_axis_1e-16_ohm_m2": 14.4}, "structure": {"cell": {"a": 4.163, "c": 10.674}, "sites": [["Ca", "2g", 0, 0.5, 0.243], ["Cu", "1a", 0, 0, 0], ["Zn", "1b", 0.5, 0.5, 0], ["Zn", "2g", 0, 0.5, 0.6409], ["Ga", "1c", 0.5, 0.5, 0.5], ["Ga", "1d", 0, 0, 0.5], ["Ga", "2g", 0, 0.5, 0.8728]], "relaxed_in": "r²SCAN", "starting_structure": "a calculated one from the Alexandria database"}, "ground_state": {"method": "r²SCAN", "program": "dft", "energy_above_hull_meV_per_atom": 44, "magnetic_order": "none"}, "notes_on_the_results": {"notes": ["The plasma frequency is 6.54 eV in the ab plane and 5.65 along c, with a root mean square of 6.26. On their own k-mesh, these sums have 0.36 states per eV and atom at the Fermi level.", "The resistivity times λ is 10.1 × 10⁻¹⁶ Ω m² in the ab plane and 14.4 along c, with a harmonic mean of 11.3."]}, "run_times": {"this_property": ["r²SCAN single point with band energies (10 atoms, 256 k-points, bands at 50 k-points): 28 s on 4 vCPUs (AMD EPYC).", "r²SCAN single point with band energies, 4 runs (10 atoms, 256 k-points): from 14 s (bands at 126 k-points) to 41 s (bands at 320 k-points) on 16 vCPUs, summing to 97 s.", "BoltzTraP2, band interpolation and Boltzmann transport, 3 runs (10 atoms, 6 bands): from 8 s (50 irreducible k-points) to 10 s (276 irreducible k-points) on 4 vCPUs (AMD EPYC), summing to 28 s.", "Together these used 30 vCPU-minutes."]}}